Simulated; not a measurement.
{"formula": "Pt3Sn2Ge2", "space_group": "C2/m", "property": "Bader charges", "method": {"name": "r²SCAN, with Bader's analysis of the density", "program": "our DFT code", "known_error": "In our tests on over 100 crystals, our DFT code's and VASP's mean charges of an element differed by 0.01 e in the median, and by about 0.3 e at most, in perchlorates, where our DFT code's match a calculation with all the electrons."}, "notes": ["Sites are numbered by element in the order of the structure's list, and are given only where an element's atoms differ by 0.05 e or more.", "A Bader charge is not an oxidation state: in a salt it's usually smaller, and in an alloy it also counts how the atoms share the space.", "Our own script averages the atoms' charges, and gives any maximum of the density on a bond between two like atoms of a non-metal or metalloid to those atoms.", "Electrons between the atoms, as in an electride, count as an atom's unless the density has a maximum there.", "The values leave out spin–orbit coupling."], "structure": {"cell": {"a": 13.795, "b": 3.747, "c": 5.804, "beta": 112.52}, "sites": [["Pt", "2a", 0, 0, 0], ["Pt", "4i", 0.2352, 0, 0.7952], ["Sn", "4i", 0.4241, 0, 0.2329], ["Ge", "4i", 0.1761, 0, 0.3335]], "relaxed_in": "r²SCAN", "starting_structure": "a calculated one from the Alexandria database"}, "values": {"mean_charges_e": {"Pt": -0.92, "Sn": 0.7, "Ge": 0.68}, "charges_of_unlike_sites_e": {"Pt1": -0.96, "Pt2": -0.9}, "mean_basin_volumes_Å3": {"Pt": 22.1, "Sn": 21.0, "Ge": 15.2}}, "ground_state": {"method": "r²SCAN", "program": "our DFT code", "energy_above_hull_meV_per_atom": 91, "magnetic_order": "none"}, "run_times": {"this_property": ["Our DFT code, r²SCAN single point with Bader charges (7 atoms, 648 k-points): 11 s on 16 vCPUs (Intel Xeon)."]}}